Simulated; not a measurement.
{"formula": "CoNi2Sn4", "space_group": "C2/m", "property": "Mössbauer parameters", "of": {"nucleus": "119Sn"}, "method": {"name": "r²SCAN", "program": "dft", "known_error": "In our tests its isomer shifts missed 27 measured ones by 0.12 mm/s on average, and its splittings were typically a quarter off, and too large for tin(II)."}, "notes": ["The parameters are for atoms at rest. Velocities are for the γ ray of 23.87 keV. The splitting has the sign of eQVzz, for the excited level's tabulated quadrupole moment Q of −132 mb (Stone, IAEA, INDC(NDS)-0833, 2021). A site's number counts its element's sites in the structure's order.", "The isomer shift is against CaSnO₃ or SnO₂, from the density at the nucleus by a straight line that is fitted to the measured shifts of 27 sites. How well it ranks similar crystals hasn't been tested.", "Spin–orbit coupling is left out, which can move the gradients at and beside Sn. In our tests it moved some heavy elements' by next to nothing, and Bi's in Bi₂Se₃ by over half.", "The remaining notes are on the crystal's structure and ground state.", "r²SCAN puts the magnetic metals Cr, Fe and Co too low in energy beside many of their compounds, so one that has been made can seem unstable, most of all where that element is among its competing phases. r²SCAN puts grey tin, the reference for Sn, about 0.1 eV per atom too far below white tin, the metal (against the real difference in Mehl et al., arXiv:2010.07168). So a metal's formation energy can be about 0.1 eV too high for each Sn atom, as our fit to measured intermetallics also finds, with a wide scatter. That changes its energy above the hull only where elemental Sn is a competing phase."], "structure": {"cell": {"a": 12.203, "b": 4.018, "c": 5.218, "beta": 105.18}, "sites": [["Co", "2a", 0, 0, 0], ["Ni", "4i", 0.2165, 0, 0.3359], ["Sn", "4i", 0.1689, 0, 0.8108], ["Sn", "4i", 0.4272, 0, 0.6944]], "relaxed_in": "r²SCAN", "starting_structure": "a calculated one from the Alexandria database"}, "values": {"sites": {"Sn1": {"isomer_shift_mm_per_s": 1.96, "quadrupole_splitting_mm_per_s": 1.57, "Vzz_1e21_V_per_m2": -18.8, "asymmetry": 0.21, "Vzz_axis": "at 15° to its shortest bond (to Co)"}, "Sn2": {"isomer_shift_mm_per_s": 1.92, "quadrupole_splitting_mm_per_s": 1.23, "Vzz_1e21_V_per_m2": -13.8, "asymmetry": 0.68, "Vzz_axis": "along b"}}, "mean_isomer_shift_mm_per_s": 1.94}, "ground_state": {"method": "r²SCAN", "program": "dft", "energy_above_hull_meV_per_atom": 47, "magnetic_order": "none"}, "notes_on_the_results": {"notes": ["By Löwdin's projections, Sn1's valence shell holds 1.49 s and 2.69 p electrons, of which the p orbital along the axis of Vzz holds 1.04 electrons, and the two across it 0.83 each on average; Sn2's valence shell holds 1.49 s and 2.72 p electrons, of which the p orbital along the axis of Vzz holds 1.01 electrons, and the two across it 0.86 each on average. These counts move charge from anions to cations, so they compare only between sites with like neighbours, and to about 0.03 electron. In our tests such counts followed large changes of a gradient, but not always those of about 10%. In a few test crystals an s electron was worth about +3.6 mm/s of shift, and a p electron −0.4."]}, "run_times": {"this_property": ["r²SCAN single point with electric field gradients, 2 runs (7 atoms): 28 s (1,600 k-points) and 63 s (3,600 k-points) on 16 vCPUs (AMD EPYC).", "r²SCAN single point (7 atoms, 768 k-points): 19 s on 16 vCPUs (AMD EPYC).", "Together these used 29 vCPU-minutes."]}}